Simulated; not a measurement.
{"material": "amorphous SiO₂/largely crystalline HfO₂ with an oxide layer of 50% B and 50% Dy", "family": "dipole layers between amorphous silica and largely crystalline hafnia", "design": {"dopant": "B", "codopant": "Dy", "share": 50}, "added_cations_1e14_per_cm2": {"B": 3.63, "Dy": 3.63}, "method": "Learned potentials made this structure. NEP89 quenched the two films, and PET-MAD relaxed them, and then, with every mass set to 25 u, melted the middle of the stack at 5000 K, held it at 3200 K for 4.5 ps, cooled it to 1400 K in 9 ps and then to 100 K, and relaxed it. r²SCAN in our DFT code at 500 eV (PAW, Γ point, dipole correction) then relaxed it for up to 12 steps, towards 0.12 eV/Å. Atoms tagged 0 stayed where the potentials put them, and those tagged 2 moved as one body. The undoped stacks' and crystalline oxides' values were calculated beforehand in our DFT code, with the same PAW files. A threshold shift is the vacuum step of a blank, which is the same stack with a layer of HfO₂, less this stack's. The learned potential is poor for open 4f shells, so it melted Y in place of Dy, and only the DFT relaxation tells the two apart. There Dy is trivalent, with its 4f electrons held in the core, so their levels are left out of the gap.", "check_against_measurements": "This method missed its check: for six elements, differences between mean shifts were 0.32 V off, where 0.25 was allowed and predicting no change gives 0.44. That supports a large change's direction, and not its size. The other quantities are unchecked. No measured shift was compared for B. Measured with Dy alone, in other stacks: about −0.25 V from a 1 nm cap, of which an unknown share reached the interface (Van Elshocht et al., Journal of Vacuum Science and Technology B 27, 209, 2009).", "limits": "There is no silicon channel, gate metal or fixed charge, and the layer was put at the interface by hand. The potentials have no explicit long-range electrostatics. PET-MAD's energies favour large dipoles more than r²SCAN's do, so it probably exaggerates differences between layers. The slab's free faces can set its gap. The melt's height is fixed by an assumed volume for each oxide, which the added thickness mostly repeats.", "note": "This is one small glass. Its step scatters from glass to glass by 0.6 to 1.2 V, depending on the layer, so only the mean of many is a prediction. A state's shares are as our DFT code divides it among the atoms, and another division would give other shares.", "caution": "Some of these results are doubtful; see the notes after them.", "zero_of_the_shifts": "The blank only adds HfO₂ to HfO₂, which should shift nothing, yet its vacuum step lies 0.26 ± 0.05 V from that of the stack with no layer, for an unknown cause. So the zero of these shifts is unsure by about that much, and those from the blank were mostly more negative than the measured ones.", "threshold_shift_of_all_cells_V": {"mean": -0.361, "standard_error": 0.077, "cells": 128, "mean_from_the_stack_with_no_layer": -0.097}, "r2SCAN": {"vacuum_step_hafnia_less_silica_eV": -1.337, "slab_gap_eV": 3.898, "highest_filled_state_shares": {"O": 0.95, "Si": 0.04, "Hf": 0.0, "Dy": 0.01, "B": 0.0}, "lowest_empty_state_shares": {"O": 0.39, "Si": 0.0, "Hf": 0.61, "Dy": 0.0, "B": 0.0}, "threshold_shift_V": -0.29, "largest_force_left_eV_per_angstrom": 0.093, "dopants": {"B": {"effective_coordination_number": 2.99, "oxygen_bond_angstrom": 1.371, "share_of_its_oxygens_on_Si": 0.18, "share_of_its_oxygens_on_Hf": 0.45}, "Dy": {"effective_coordination_number": 5.14, "oxygen_bond_angstrom": 2.244, "share_of_its_oxygens_on_Si": 0.31, "share_of_its_oxygens_on_Hf": 0.5}}, "Si_O_Si_bridges": 44, "oxygens_on_one_Si": 8, "O_O_bonds": 0}, "structure_from_the_learned_potentials": {"cell_angstrom": [10.5, 10.5, 29.0], "elements": "O O O Si O Si Si Si O O O O O O Si O Si Si O O O O O O Si O Si O O Si Si Si O Si O O O Si Si O O O O O O O O Si O O O Si O Si O O O O O O Si O Si O Si O Si O Si O Si O O O O O O O Hf O O O O O O Hf Hf Hf O Hf O Hf O O Hf O O O O O O O O O O Hf O O Hf O O O O Hf O Hf Hf O O O O Hf O Hf O O Hf O O O Hf Hf O O Hf Hf Hf Hf O Hf Hf O O Hf Dy B O O O Dy Dy B O O B O Dy O O O O O B O", "tags": "10100011111111100111100011000101010111110011101110101110000000100111000011211211212212221111122212121121122211221111222221211221111121222221222111111111111111111111", "positions_angstrom": [[5.26, 7.658, 11.449], [4.009, 0.845, 5.777], [1.356, 1.94, 12.52], [4.506, 9.771, 5.892], [3.148, 3.468, 6.244], [2.521, 4.906, 6.84], [3.259, 4.908, 9.784], [9.178, 3.012, 9.341], [6.558, 2.568, 12.805], [9.704, 5.894, 11.069], [9.31, 2.604, 12.906], [9.626, 9.384, 12.259], [1.831, 5.481, 10.373], [7.911, 7.252, 12.856], [5.57, 2.98, 14.043], [4.399, 2.02, 8.137], [7.486, 9.611, 6.083], [3.841, 1.918, 9.738], [1.654, 9.908, 11.936], [2.491, 1.037, 10.16], [7.582, 0.486, 11.332], [7.993, 0.663, 5.942], [10.472, 0.589, 6.326], [8.596, 8.468, 5.669], [5.934, 0.184, 11.172], [7.212, 6.182, 10.478], [9.773, 7.464, 6.224], [3.448, 8.718, 5.18], [9.188, 4.302, 8.354], [1.336, 0.877, 11.295], [3.411, 1.947, 6.839], [8.203, 6.076, 11.741], [0.634, 7.739, 5.335], [0.366, 3.023, 13.225], [2.069, 1.305, 7.497], [10.23, 0.847, 10.816], [0.722, 7.598, 12.975], [8.982, 10.298, 11.025], [0.457, 4.848, 10.974], [8.058, 2.985, 10.526], [2.666, 6.396, 6.132], [0.243, 10.16, 8.722], [8.796, 9.173, 9.849], [3.276, 3.358, 10.155], [0.657, 3.258, 14.796], [9.349, 5.873, 6.152], [5.835, 9.802, 9.818], [0.618, 8.684, 11.837], [0.593, 8.13, 10.311], [8.902, 1.745, 8.22], [5.059, 1.493, 10.709], [9.834, 4.478, 6.865], [4.632, 5.48, 10.348], [7.947, 3.146, 12.171], [0.065, 3.447, 10.187], [1.863, 9.152, 7.02], [10.144, 7.732, 7.801], [6.03, 9.548, 5.31], [9.42, 3.087, 6.06], [0.948, 4.583, 7.014], [9.185, 1.55, 6.62], [3.348, 5.159, 8.198], [5.682, 6.704, 10.279], [7.209, 9.273, 7.646], [2.166, 7.961, 5.906], [3.734, 5.17, 15.873], [10.169, 8.701, 9.1], [7.896, 4.714, 12.552], [1.078, 0.036, 7.382], [4.611, 9.432, 7.489], [5.838, 8.989, 8.444], [5.655, 7.423, 8.832], [0.765, 0.778, 20.12], [5.047, 6.685, 19.473], [1.675, 4.24, 23.767], [5.808, 4.085, 20.268], [10.278, 6.444, 15.129], [4.114, 0.731, 23.817], [1.553, 9.5, 19.607], [8.034, 4.181, 18.972], [1.71, 2.493, 21.811], [6.142, 2.35, 18.02], [1.674, 0.74, 23.764], [6.927, 7.734, 23.768], [3.391, 9.766, 18.936], [5.552, 4.234, 22.294], [0.304, 4.237, 22.292], [8.22, 5.983, 23.392], [2.851, 4.736, 18.924], [7.19, 2.529, 19.769], [8.497, 0.972, 19.449], [1.264, 5.908, 19.302], [6.353, 5.666, 17.526], [4.117, 4.233, 23.818], [5.551, 0.732, 22.295], [9.365, 0.736, 23.82], [5.514, 10.069, 12.577], [1.712, 9.485, 21.81], [0.825, 2.32, 17.83], [9.368, 4.235, 23.817], [8.384, 7.182, 16.204], [0.608, 7.762, 20.109], [9.683, 2.488, 22.002], [6.514, 0.692, 15.639], [8.38, 9.372, 17.833], [8.218, 9.483, 23.393], [9.688, 9.488, 22.004], [4.435, 2.483, 22.004], [7.467, 9.726, 19.62], [8.861, 2.492, 16.859], [6.962, 5.985, 21.808], [9.686, 5.985, 21.998], [7.545, 7.625, 19.363], [10.487, 3.67, 16.626], [8.763, 10.33, 15.31], [7.274, 3.783, 16.952], [8.217, 2.485, 23.395], [4.437, 9.482, 22.002], [6.963, 9.479, 21.811], [6.926, 4.237, 23.764], [1.676, 7.734, 23.761], [4.113, 5.972, 17.846], [1.713, 5.982, 21.805], [6.796, 7.951, 17.29], [4.112, 6.502, 13.974], [4.437, 5.983, 22.002], [0.301, 0.738, 22.294], [5.935, 0.764, 20.187], [1.074, 9.711, 17.677], [0.507, 4.226, 20.199], [4.745, 0.774, 18.489], [1.692, 2.638, 19.606], [9.368, 7.733, 23.814], [3.469, 1.999, 19.253], [0.304, 7.734, 22.289], [5.555, 7.732, 22.295], [2.968, 5.982, 23.39], [2.967, 2.484, 23.393], [4.117, 7.732, 23.818], [6.797, 5.764, 19.643], [2.968, 9.481, 23.392], [6.96, 2.483, 21.812], [6.924, 0.734, 23.764], [3.021, 8.907, 16.93], [5.634, 8.086, 13.378], [5.135, 0.835, 15.521], [4.266, 0.24, 16.444], [0.766, 4.472, 12.549], [5.984, 9.573, 18.322], [9.222, 8.296, 14.309], [9.701, 0.496, 17.44], [9.188, 6.144, 15.886], [4.765, 7.761, 16.795], [2.182, 8.397, 15.299], [4.227, 5.272, 14.582], [4.546, 4.204, 13.754], [1.868, 6.534, 14.441], [2.513, 7.246, 18.09], [6.461, 3.542, 15.244], [6.882, 8.895, 15.219], [0.418, 5.32, 17.646], [4.68, 1.71, 14.592], [7.408, 10.181, 15.392], [8.82, 4.858, 16.093]]}, "structure_after_r2SCAN": {"cell_angstrom": [10.5, 10.5, 29.0], "elements": "O O O Si O Si Si Si O O O O O O Si O Si Si O O O O O O Si O Si O O Si Si Si O Si O O O Si Si O O O O O O O O Si O O O Si O Si O O O O O O Si O Si O Si O Si O Si O Si O O O O O O O Hf O O O O O O Hf Hf Hf O Hf O Hf O O Hf O O O O O O O O O O Hf O O Hf O O O O Hf O Hf Hf O O O O Hf O Hf O O Hf O O O Hf Hf O O Hf Hf Hf Hf O Hf Hf O O Hf Dy B O O O Dy Dy B O O B O Dy O O O O O B O", "tags": "10100011111111100111100011000101010111110011101110101110000000100111000011211211212212221111122212121121122211221111222221211221111121222221222111111111111111111111", "positions_angstrom": [[5.401, 7.611, 11.465], [4.009, 0.845, 5.777], [1.556, 1.856, 12.417], [4.506, 9.771, 5.892], [3.148, 3.468, 6.244], [2.521, 4.906, 6.84], [3.292, 4.869, 9.774], [9.226, 2.989, 9.314], [6.82, 2.301, 12.815], [9.744, 5.78, 11.042], [9.52, 2.549, 12.909], [9.762, 9.217, 12.252], [1.863, 5.448, 10.336], [7.984, 7.119, 12.773], [5.838, 2.687, 14.049], [4.399, 2.02, 8.137], [7.486, 9.611, 6.083], [3.917, 1.88, 9.749], [1.801, 9.8, 11.889], [2.586, 0.951, 10.094], [7.672, 0.355, 11.339], [7.993, 0.663, 5.942], [10.472, 0.589, 6.326], [8.596, 8.468, 5.669], [6.007, 0.127, 11.198], [7.229, 6.037, 10.415], [9.773, 7.464, 6.224], [3.448, 8.718, 5.18], [9.188, 4.302, 8.354], [1.456, 0.758, 11.243], [3.411, 1.947, 6.839], [8.225, 5.935, 11.676], [0.634, 7.739, 5.335], [0.597, 2.921, 13.156], [2.069, 1.305, 7.497], [10.326, 0.721, 10.868], [0.94, 7.469, 12.894], [9.074, 10.172, 11.067], [0.518, 4.77, 10.928], [8.174, 2.889, 10.542], [2.666, 6.396, 6.132], [0.243, 10.16, 8.722], [8.855, 9.072, 9.875], [3.332, 3.321, 10.161], [1.063, 3.065, 14.686], [9.349, 5.873, 6.152], [5.848, 9.793, 9.818], [0.764, 8.581, 11.783], [0.699, 8.073, 10.245], [8.902, 1.745, 8.22], [5.136, 1.463, 10.737], [9.834, 4.478, 6.865], [4.633, 5.485, 10.351], [8.126, 3.018, 12.182], [0.144, 3.381, 10.118], [1.863, 9.152, 7.02], [10.144, 7.732, 7.801], [6.03, 9.548, 5.31], [9.42, 3.087, 6.06], [0.948, 4.583, 7.014], [9.185, 1.55, 6.62], [3.348, 5.159, 8.198], [5.728, 6.664, 10.261], [7.209, 9.273, 7.646], [2.166, 7.961, 5.906], [4.087, 4.863, 15.758], [10.22, 8.676, 9.096], [7.96, 4.586, 12.531], [1.078, 0.036, 7.382], [4.611, 9.432, 7.489], [5.838, 8.989, 8.444], [5.655, 7.423, 8.832], [1.35, 0.158, 19.992], [5.595, 6.192, 19.37], [2.295, 3.636, 23.641], [6.404, 3.515, 20.144], [10.688, 6.144, 15.038], [4.734, 0.127, 23.691], [2.146, 8.879, 19.467], [8.587, 3.651, 18.82], [2.33, 1.89, 21.684], [6.721, 1.812, 17.901], [2.294, 0.136, 23.637], [7.547, 7.131, 23.642], [3.976, 9.261, 18.826], [6.172, 3.631, 22.168], [0.923, 3.633, 22.165], [8.84, 5.38, 23.265], [3.435, 4.262, 18.743], [7.785, 1.99, 19.633], [9.087, 0.426, 19.285], [1.839, 5.35, 19.202], [6.841, 5.14, 17.435], [4.737, 3.629, 23.692], [6.171, 0.129, 22.169], [9.984, 0.132, 23.693], [5.607, 9.975, 12.596], [2.332, 8.881, 21.683], [1.363, 1.78, 17.682], [9.987, 3.631, 23.691], [8.629, 6.63, 15.895], [1.171, 7.176, 20.01], [10.303, 1.884, 21.875], [6.974, 0.421, 15.471], [8.976, 8.784, 17.711], [8.838, 8.879, 23.267], [10.308, 8.884, 21.878], [5.055, 1.879, 21.878], [8.057, 9.174, 19.486], [9.39, 2.004, 16.72], [7.582, 5.382, 21.682], [10.306, 5.382, 21.872], [8.072, 7.088, 19.245], [11.004, 3.214, 16.573], [9.201, 9.956, 15.256], [7.787, 3.275, 16.815], [8.837, 1.881, 23.268], [5.056, 8.878, 21.875], [7.583, 8.876, 21.684], [7.546, 3.633, 23.638], [2.296, 7.13, 23.635], [4.626, 5.518, 17.707], [2.333, 5.378, 21.679], [7.284, 7.437, 17.177], [4.434, 6.145, 13.804], [5.057, 5.379, 21.875], [0.921, 0.135, 22.168], [6.53, 0.213, 20.07], [1.647, 9.206, 17.552], [1.116, 3.625, 20.068], [5.312, 0.267, 18.407], [2.214, 1.998, 19.48], [9.988, 7.13, 23.688], [4.037, 1.523, 19.121], [0.924, 7.13, 22.163], [6.175, 7.129, 22.168], [3.588, 5.378, 23.264], [3.586, 1.881, 23.266], [4.736, 7.128, 23.692], [7.323, 5.224, 19.51], [3.588, 8.878, 23.266], [7.58, 1.88, 21.685], [7.544, 0.13, 23.638], [3.552, 8.464, 16.793], [5.76, 7.969, 13.421], [5.582, 0.486, 15.454], [4.808, -0.24, 16.36], [0.912, 4.394, 12.487], [6.579, 9.094, 18.178], [9.442, 7.932, 14.201], [10.245, -0.015, 17.314], [9.592, 5.692, 15.695], [5.29, 7.307, 16.654], [2.841, 8.062, 15.069], [4.525, 4.943, 14.455], [4.778, 3.834, 13.67], [2.202, 6.282, 14.176], [3.041, 6.818, 18.007], [6.749, 3.297, 15.211], [7.284, 8.601, 15.15], [0.907, 4.856, 17.58], [5.01, 1.41, 14.657], [7.836, 9.866, 15.315], [9.342, 4.392, 15.985]]}, "notes_on_the_results": {"known_limit": "Where our DFT code holds a lanthanide's 4f shell in the core, it uses pslibrary's PAW files with an added f projector. That projector was set by agreement with VASP, so a repeat in VASP isn't wholly independent. "}, "run_times": ["melt and quench of 2 cells with the learned potential PET-MAD, 64 runs (164 atoms): 2,063 to 5,415 s each on 4 vCPUs (AMD EPYC, Intel Xeon).", "r²SCAN relaxation in our DFT code, 128 runs (164 atoms): 121 to 945 s each on 16 vCPUs (AMD EPYC, Intel Xeon).", "HSE06 single point in our DFT code, 4 runs (164 atoms): 488 to 1,310 s each on 16 vCPUs (AMD EPYC, Intel Xeon)."]}